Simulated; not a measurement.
{"formula": "K2PbGeBr6", "space_group": "R3", "property": "refractive index and optical absorption", "method": {"name": "r²SCAN with spin–orbit coupling, by independent particles, with the shift that would give HSE06's gap without the coupling, and without excitons, local fields or phonons", "program": "dft", "known_error": "In our tests it missed 15 measured gaps of compounds of Tl, Pb or Bi by 0.4 eV on average, mostly too low, and eight refractive indices were 4% too high."}, "notes": ["Each transition is smeared by 0.1 eV, which limits how well an onset is placed.", "If this is a halide perovskite, its gap with the coupling is far too narrow: in our tests by 0.5 eV with germanium, and in static cubic cells by 1.1 to 2.1 with tin and 1.5 with lead.", "The remaining notes are on the crystal's structure and ground state.", "Without spin–orbit coupling, the gap in r²SCAN+rVV10 of a halide of Tl or Pb is typically about 10% too narrow.", "With spin–orbit coupling a gap in r²SCAN+rVV10 is usually too narrow, so it needn't be nearer the real one than the gap without."], "caution": "Some of these results are doubtful; see the notes after them.", "structure": {"cell": {"a": 7.859, "c": 19.363}, "sites": [["K", "3a", 0, 0, 0], ["K", "3a", 0, 0, 0.4979], ["Pb", "3a", 0, 0, 0.2185], ["Ge", "3a", 0, 0, 0.7166], ["Br", "9b", 0.0035, 0.4055, 0.4594], ["Br", "9b", 0.0811, 0.7227, 0.2974]], "relaxed_in": "r²SCAN+rVV10", "starting_structure": "a calculated one from the Alexandria database"}, "values": {"refractive_index_at_long_wavelengths": 2.18, "electronic_permittivity": 4.77, "refractive_index_at_589_nm": 2.47, "refractive_index_at_589_nm_by_polarisation": {"across c": 2.48, "along c": 2.43}, "birefringence_at_long_wavelengths": 0.023, "birefringence_at_589_nm": 0.053, "abbe_number": null, "onset_of_direct_absorption_at_1_per_μm_eV": 1.77, "onset_above_band_gap_eV": 0.1, "onset_of_direct_absorption_at_10_per_μm_eV": 2.69, "direct_absorption_at_589_nm_per_μm": 2.5, "efficiency_of_an_ideal_solar_cell_0.5_μm_thick_by_direct_absorption_percent": 25.1}, "ground_state": {"method": "r²SCAN+rVV10", "program": "dft", "energy_above_hull_meV_per_atom": 51, "magnetic_order": "none"}, "notes_on_the_results": {"notes": ["Every transition is moved up by 0.33 eV, which without the coupling would make the least direct gap 2.38 eV, as in HSE06. The coupling narrows r²SCAN's least direct gap by 0.70 eV, to 1.35 eV, which the shift makes 1.68 eV. It narrows r²SCAN's band gap by 0.71 eV, and the same change turns the 2.38 eV in HSE06 into 1.67 eV.", "The polarisations' onsets lie close together: their spread, from where one reaches 1 per μm to where all do, is 0.04 eV.", "Up to 9 eV, the mean ε₂, smoothed by 0.1 eV, has peaks of 4.1 at 3.4 eV and 5.2 at 4.5 eV.", "Light of 589 nm lies above the direct gap, so the index there is the real part of a complex one, which we haven't tested and which can change fast with the wavelength. The mean index rises by 0.2265 from 656 to 486 nm, for an Abbe number of 6.5, which doesn't count, since the crystal absorbs at or near those wavelengths.", "Sunlight (AM1.5G) offers 23.4 mA/cm² above the band gap of 1.67 eV, of which a film 500 nm thick on a mirror, with no reflection at its front, absorbs 19.9. With only the radiative loss of a perfect absorber with that gap, a film's efficiency would be 25.1%.", "Without the coupling, by the same functional and shift, absorption would reach 1 per μm at 2.41 eV, which is 0.03 eV above its band gap of 2.38 eV; the spread between polarisations would be 0.09 eV; the index at 589 nm would be 2.34; a film's efficiency would be 13.9%."]}, "run_times": {"this_property": ["r²SCAN single point, 2 runs (10 atoms): 6 s (3×3×3 k-mesh) and 15 s (5×5×5 k-mesh) on 4 vCPUs (Intel Xeon).", "r²SCAN single point with band energies, 2 runs (10 atoms, 3×3×3 k-mesh): 8 s (bands at 3 k-points) and 18 s (bands at 46 k-points) on 4 vCPUs (Intel Xeon).", "HSE06 single point with band energies (10 atoms, 3×3×3 k-mesh, bands at 1 k-point): 14 s on 16 vCPUs (Intel Xeon).", "r²SCAN+SOC single point with band energies (10 atoms, 3×3×3 k-mesh, with a search for the band edges over many further k-points): 10 s on 16 vCPUs (Intel Xeon).", "r²SCAN+SOC single point with independent-particle optics (10 atoms, 4×4×4 k-mesh, 12×12×12 k-mesh for the optics, 208 bands): 9.7 min on 16 vCPUs (Intel Xeon).", "r²SCAN single point with independent-particle optics (10 atoms, 4×4×4 k-mesh, 12×12×12 k-mesh for the optics, 104 bands): 77 s on 16 vCPUs (Intel Xeon).", "r²SCAN single point with independent-particle optics (10 atoms, 4×4×4 k-mesh, 104 bands, k·p interpolation between the k-points): 52 s on 4 vCPUs (Intel Xeon).", "Together these used 3.1 vCPU-hours."]}}